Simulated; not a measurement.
{"material": "amorphous SiO₂/largely crystalline HfO₂ with an oxide layer of 50% Mo and 50% Ti", "family": "dipole layers between amorphous silica and largely crystalline hafnia", "design": {"dopant": "Mo", "codopant": "Ti", "share": 50}, "added_cations_1e14_per_cm2": {"Mo": 3.63, "Ti": 3.63}, "method": "Learned potentials made this structure. NEP89 quenched the two films, and PET-MAD relaxed them, and then, with every mass set to 25 u, melted the middle of the stack at 5000 K, held it at 3200 K for 4.5 ps, cooled it to 1400 K in 9 ps and then to 100 K, and relaxed it. r²SCAN at 500 eV (PAW, Γ point, dipole correction) then relaxed it for up to 12 steps, towards 0.12 eV/Å. Atoms tagged 0 stayed where the potentials put them, and those tagged 2 moved as one body. The undoped stacks' and crystalline oxides' values were calculated beforehand in the DFT code, with the same PAW files. A threshold shift is the vacuum step of a blank, which is the same stack with a layer of HfO₂, less this stack's.", "check_against_measurements": "This method missed its check: for six elements, differences between mean shifts were 0.32 V off, where 0.25 was allowed and predicting no change gives 0.44. That supports a large change's direction, and not its size. The other quantities are unchecked. No measured shift was compared for Mo. Measured with Ti alone, in other stacks: about +0.25 V for 1 nm of its oxide (Maeng et al., Applied Physics Letters 96, 082905, 2010).", "limits": "There is no silicon channel, gate metal or fixed charge, and the layer was put at the interface by hand. The potentials have no explicit long-range electrostatics. PET-MAD's energies favour large dipoles more than r²SCAN's do, so it probably exaggerates differences between layers. The slab's free faces can set its gap. The melt's height is fixed by an assumed volume for each oxide, which the added thickness mostly repeats.", "note": "This is one small glass. Its step scatters from glass to glass by 0.6 to 1.2 V, depending on the layer, so only the mean of many is a prediction. A state's shares are as the DFT code divides it among the atoms, and another division would give other shares.", "zero_of_the_shifts": "The blank only adds HfO₂ to HfO₂, which should shift nothing, yet its vacuum step lies 0.26 ± 0.05 V from that of the stack with no layer, for an unknown cause. So the zero of these shifts is unsure by about that much, and those from the blank were mostly more negative than the measured ones.", "threshold_shift_of_all_cells_V": {"mean": -0.268, "standard_error": 0.067, "cells": 127, "mean_from_the_stack_with_no_layer": -0.002}, "r2SCAN": {"vacuum_step_hafnia_less_silica_eV": -1.383, "slab_gap_eV": 2.501, "highest_filled_state_shares": {"O": 0.95, "Si": 0.0, "Hf": 0.05, "Ti": 0.0, "Mo": 0.0}, "lowest_empty_state_shares": {"O": 0.38, "Si": 0.0, "Hf": 0.03, "Ti": 0.06, "Mo": 0.52}, "threshold_shift_V": 0.032, "largest_force_left_eV_per_angstrom": 0.111, "dopants": {"Mo": {"effective_coordination_number": 3.94, "oxygen_bond_angstrom": 1.773, "share_of_its_oxygens_on_Si": 0.06, "share_of_its_oxygens_on_Hf": 0.56}, "Ti": {"effective_coordination_number": 3.69, "oxygen_bond_angstrom": 1.832, "share_of_its_oxygens_on_Si": 0.06, "share_of_its_oxygens_on_Hf": 0.47}}, "Si_O_Si_bridges": 47, "oxygens_on_one_Si": 2, "O_O_bonds": 0}, "structure_from_the_learned_potentials": {"cell_angstrom": [10.5, 10.5, 30.0], "elements": "O O O O Si O O Si O Si O Si O O O O O Si Si O O Si Si Si O Si O O O Si O O O Si Si O O O Si O Si O O Si O Si O O Si O O O O O Si O O O O O O Si O Si Si O O O Si O O Si O O Hf O O O O O Hf O Hf Hf O O O Hf Hf O Hf Hf O O Hf Hf O O O O O O O O O Hf O O Hf Hf O O O O O O O Hf O O O Hf Hf Hf O Hf Hf O O O Hf O O O Hf O O O Hf O Hf O Hf O Ti O O Mo O O O Mo O O Ti Ti O O O O O O O O O Ti O O Mo O O Mo", "tags": "1110101011001110101010100111111101010000011100000000000110011100111100011122121222121121222221111111221212212122121121211121112222122112211121221111111111111111111111111111", "positions_angstrom": [[2.285, 5.917, 11.65], [7.875, 7.362, 10.291], [9.745, 2.709, 12.06], [5.884, 2.443, 5.655], [0.618, 1.949, 11.598], [0.564, 1.267, 5.57], [7.016, 2.334, 12.01], [8.22, 1.629, 8.455], [9.08, 5.832, 9.0], [3.536, 5.48, 10.667], [4.979, 0.571, 7.42], [3.121, 4.092, 7.838], [6.486, 10.328, 12.294], [0.409, 9.511, 9.931], [0.87, 8.217, 12.14], [8.508, 2.124, 5.415], [9.029, 9.536, 12.014], [9.2, 8.319, 6.032], [1.441, 8.491, 9.139], [8.0, 7.351, 5.426], [5.716, 0.916, 10.026], [5.835, 0.018, 8.673], [7.785, 9.731, 13.055], [1.862, 1.843, 8.932], [3.276, 1.653, 5.786], [4.306, 7.913, 9.181], [8.457, 2.11, 9.942], [3.098, 4.981, 9.182], [10.018, 6.054, 11.603], [0.957, 6.782, 11.35], [8.027, 4.555, 11.119], [1.048, 7.055, 9.76], [7.012, 6.582, 7.703], [8.758, 5.897, 10.571], [3.934, 6.487, 6.325], [2.994, 8.828, 9.525], [9.583, 1.3, 7.652], [5.411, 6.386, 5.63], [4.66, 1.943, 6.605], [0.157, 7.94, 5.383], [6.974, 6.236, 6.102], [0.675, 0.425, 12.163], [3.164, 1.958, 9.908], [8.314, 2.968, 11.295], [1.915, 0.639, 7.84], [9.534, 1.0, 6.048], [1.792, 3.168, 7.97], [2.84, 7.321, 5.465], [8.152, 7.243, 8.663], [7.395, 0.229, 8.267], [2.162, 9.77, 5.579], [4.149, 7.168, 7.766], [7.429, 4.682, 5.783], [3.195, 5.057, 6.55], [1.643, 8.293, 5.962], [4.486, 1.664, 12.165], [4.472, 6.783, 10.338], [9.048, 9.944, 5.781], [7.467, 2.858, 7.697], [5.441, 6.366, 12.846], [4.113, 4.107, 11.325], [5.931, 1.178, 11.614], [4.41, 3.12, 7.694], [1.981, 0.748, 6.195], [3.438, 2.626, 11.386], [0.624, 1.864, 9.97], [5.548, 8.962, 9.022], [1.968, 2.696, 12.102], [7.337, 3.072, 6.089], [9.196, 7.953, 7.635], [1.437, 8.235, 7.559], [0.095, 9.539, 11.56], [3.945, 3.422, 21.049], [0.416, 7.176, 17.276], [2.25, 0.54, 24.189], [0.497, 6.939, 24.613], [7.691, 7.319, 17.172], [2.253, 9.787, 22.605], [7.618, 8.682, 20.988], [5.75, 9.794, 22.602], [9.249, 0.541, 24.187], [5.75, 7.267, 22.802], [9.338, 10.041, 20.405], [5.75, 0.544, 24.186], [2.355, 6.603, 15.707], [9.127, 3.331, 19.028], [5.75, 2.017, 22.796], [1.205, 5.106, 16.639], [7.501, 8.381, 23.085], [7.5, 4.499, 24.558], [5.749, 5.794, 24.19], [0.501, 3.126, 23.087], [4.001, 4.498, 24.562], [0.576, 3.413, 20.952], [7.542, 7.341, 19.41], [0.435, 2.328, 19.25], [3.876, 8.62, 20.851], [2.342, 6.532, 19.028], [0.452, 8.691, 20.999], [9.547, 7.088, 14.886], [0.5, 4.496, 24.558], [9.25, 7.262, 22.792], [9.255, 8.636, 18.974], [7.503, 6.941, 24.612], [9.74, 0.72, 18.662], [7.501, 3.131, 23.085], [2.25, 7.26, 22.799], [7.736, 1.585, 16.996], [3.999, 8.379, 23.089], [9.259, 4.787, 20.536], [7.5, 9.749, 24.56], [0.498, 9.746, 24.556], [4.312, 8.517, 14.503], [2.25, 2.01, 22.798], [4.038, 0.598, 20.264], [5.864, 8.639, 19.152], [3.998, 6.939, 24.617], [5.607, 4.49, 20.407], [9.251, 2.013, 22.798], [5.741, 4.008, 16.45], [1.186, 4.153, 18.506], [2.366, 4.789, 20.379], [3.999, 3.13, 23.087], [4.227, 7.316, 19.262], [4.159, 5.931, 20.724], [2.293, 10.192, 20.519], [2.249, 5.79, 24.191], [5.749, 4.545, 22.604], [3.999, 1.69, 24.613], [4.001, 9.748, 24.562], [0.798, 10.408, 17.374], [7.499, 1.691, 24.611], [9.247, 9.79, 22.602], [0.596, 5.889, 20.823], [5.668, 10.045, 20.535], [9.251, 4.539, 22.601], [0.5, 1.688, 24.616], [4.344, 1.648, 17.228], [0.498, 7.365, 19.447], [7.379, 5.787, 20.705], [9.25, 5.792, 24.185], [2.821, 3.856, 16.298], [0.501, 8.376, 23.084], [2.252, 4.538, 22.606], [9.186, 4.996, 15.027], [7.407, 0.629, 20.113], [5.879, 6.078, 18.64], [4.26, 3.332, 17.261], [7.296, 5.781, 15.007], [7.334, 8.429, 13.839], [1.942, 9.464, 15.906], [9.353, 7.702, 16.495], [7.497, 3.261, 20.928], [6.081, 3.084, 18.872], [7.591, 2.286, 19.247], [5.955, 7.169, 14.146], [5.053, 6.621, 15.91], [10.372, 1.426, 16.024], [3.834, 4.243, 18.772], [9.282, 6.225, 19.155], [8.236, 0.385, 14.206], [9.445, 5.153, 16.735], [8.507, 3.174, 14.831], [0.444, 4.665, 14.842], [0.607, 0.784, 20.729], [6.363, 5.774, 16.608], [1.807, 1.339, 18.197], [1.583, 9.234, 18.832], [8.685, 1.566, 15.543], [9.545, 9.438, 16.357], [3.875, 8.337, 17.45], [3.206, 8.165, 15.828]]}, "structure_after_r2SCAN": {"cell_angstrom": [10.5, 10.5, 30.0], "elements": "O O O O Si O O Si O Si O Si O O O O O Si Si O O Si Si Si O Si O O O Si O O O Si Si O O O Si O Si O O Si O Si O O Si O O O O O Si O O O O O O Si O Si Si O O O Si O O Si O O Hf O O O O O Hf O Hf Hf O O O Hf Hf O Hf Hf O O Hf Hf O O O O O O O O O Hf O O Hf Hf O O O O O O O Hf O O O Hf Hf Hf O Hf Hf O O O Hf O O O Hf O O O Hf O Hf O Hf O Ti O O Mo O O O Mo O O Ti Ti O O O O O O O O O Ti O O Mo O O Mo", "tags": "1110101011001110101010100111111101010000011100000000000110011100111100011122121222121121222221111111221212212122121121211121112222122112211121221111111111111111111111111111", "positions_angstrom": [[2.299, 5.924, 11.645], [7.876, 7.337, 10.291], [9.754, 2.721, 12.052], [5.884, 2.443, 5.655], [0.618, 1.936, 11.595], [0.564, 1.267, 5.57], [7.034, 2.28, 12.018], [8.22, 1.629, 8.455], [9.084, 5.826, 8.98], [3.548, 5.459, 10.665], [4.979, 0.571, 7.42], [3.121, 4.092, 7.838], [6.482, 10.255, 12.281], [0.469, 9.536, 9.876], [0.844, 8.219, 12.101], [8.508, 2.124, 5.415], [9.009, 9.542, 11.759], [9.2, 8.319, 6.032], [1.478, 8.484, 9.127], [8.0, 7.351, 5.426], [5.718, 0.904, 10.032], [5.835, 0.018, 8.673], [7.814, 9.539, 12.857], [1.862, 1.843, 8.932], [3.276, 1.653, 5.786], [4.327, 7.9, 9.182], [8.463, 2.087, 9.944], [3.096, 4.977, 9.182], [10.037, 6.015, 11.569], [0.961, 6.774, 11.33], [8.037, 4.526, 11.095], [1.059, 7.055, 9.745], [7.012, 6.582, 7.703], [8.763, 5.873, 10.553], [3.934, 6.487, 6.325], [3.022, 8.815, 9.532], [9.583, 1.3, 7.652], [5.411, 6.386, 5.63], [4.66, 1.943, 6.605], [0.157, 7.94, 5.383], [6.974, 6.236, 6.102], [0.64, 0.41, 12.158], [3.164, 1.933, 9.908], [8.311, 2.945, 11.29], [1.915, 0.639, 7.84], [9.534, 1.0, 6.048], [1.792, 3.168, 7.97], [2.84, 7.321, 5.465], [8.152, 7.243, 8.663], [7.395, 0.229, 8.267], [2.162, 9.77, 5.579], [4.149, 7.168, 7.766], [7.429, 4.682, 5.783], [3.195, 5.057, 6.55], [1.643, 8.293, 5.962], [4.493, 1.62, 12.17], [4.484, 6.767, 10.338], [9.048, 9.944, 5.781], [7.467, 2.858, 7.697], [5.757, 5.916, 12.58], [4.093, 4.072, 11.318], [5.94, 1.13, 11.623], [4.41, 3.12, 7.694], [1.981, 0.748, 6.195], [3.443, 2.587, 11.39], [0.626, 1.869, 9.97], [5.566, 8.954, 9.016], [1.978, 2.649, 12.11], [7.337, 3.072, 6.089], [9.196, 7.953, 7.635], [1.437, 8.235, 7.559], [0.105, 9.541, 11.479], [4.416, 2.981, 20.754], [0.852, 6.699, 16.988], [2.72, 0.098, 23.896], [0.968, 6.496, 24.321], [8.091, 6.88, 16.902], [2.724, 9.344, 22.312], [8.094, 8.231, 20.69], [6.221, 9.352, 22.309], [9.72, 0.099, 23.894], [6.221, 6.825, 22.51], [9.793, 9.582, 20.108], [6.22, 0.102, 23.893], [2.769, 6.117, 15.432], [9.569, 2.87, 18.749], [6.22, 1.575, 22.503], [1.605, 4.636, 16.324], [7.972, 7.938, 22.792], [7.971, 4.056, 24.266], [6.22, 5.351, 23.897], [0.972, 2.684, 22.794], [4.472, 4.055, 24.269], [1.057, 2.968, 20.647], [7.99, 6.888, 19.124], [0.875, 1.882, 18.944], [4.34, 8.174, 20.563], [2.798, 6.097, 18.753], [0.917, 8.243, 20.698], [9.9, 6.657, 14.637], [0.971, 4.054, 24.266], [9.721, 6.82, 22.5], [9.703, 8.179, 18.661], [7.974, 6.498, 24.319], [10.2, 0.246, 18.382], [7.972, 2.688, 22.792], [2.721, 6.817, 22.506], [8.106, 1.134, 16.895], [4.47, 7.936, 22.796], [9.724, 4.335, 20.243], [7.971, 9.306, 24.267], [0.969, 9.304, 24.263], [4.668, 8.058, 14.208], [2.721, 1.567, 22.505], [4.483, 0.145, 19.97], [6.319, 8.195, 18.865], [4.469, 6.497, 24.324], [6.061, 4.054, 20.122], [9.722, 1.57, 22.505], [6.122, 3.583, 16.149], [1.58, 3.736, 18.199], [2.819, 4.348, 20.09], [4.47, 2.688, 22.794], [4.681, 6.878, 18.971], [4.617, 5.488, 20.424], [2.741, 9.727, 20.233], [2.72, 5.348, 23.898], [6.22, 4.103, 22.311], [4.47, 1.247, 24.32], [4.472, 9.306, 24.27], [1.209, 9.968, 17.06], [7.97, 1.249, 24.318], [9.718, 9.348, 22.309], [1.05, 5.449, 20.539], [6.113, 9.601, 20.243], [9.722, 4.097, 22.308], [0.971, 1.245, 24.324], [4.786, 1.192, 16.943], [0.956, 6.909, 19.15], [7.835, 5.338, 20.412], [9.72, 5.35, 23.892], [3.201, 3.361, 15.978], [0.972, 7.934, 22.792], [2.723, 4.096, 22.313], [9.551, 4.574, 14.758], [7.854, 0.178, 19.841], [6.308, 5.627, 18.349], [4.644, 2.873, 16.946], [7.657, 5.392, 14.712], [7.512, 8.108, 13.451], [2.33, 8.972, 15.599], [9.768, 7.255, 16.259], [7.961, 2.815, 20.651], [6.527, 2.68, 18.591], [8.014, 1.84, 18.974], [6.284, 6.738, 13.866], [5.432, 6.204, 15.659], [10.681, 0.985, 15.733], [4.224, 3.766, 18.462], [9.733, 5.772, 18.871], [8.338, 0.005, 14.126], [9.817, 4.719, 16.456], [8.775, 2.772, 14.706], [0.797, 4.218, 14.541], [1.076, 0.342, 20.425], [6.75, 5.338, 16.324], [2.196, 0.954, 17.784], [2.01, 8.818, 18.525], [8.972, 1.162, 15.385], [9.955, 8.983, 16.076], [4.27, 7.904, 17.174], [3.599, 7.693, 15.556]]}, "run_times": ["melt and quench of 2 cells with the learned potential PET-MAD, 64 runs (172 atoms): 2,129 to 6,232 s each on 4 vCPUs (AMD EPYC, Intel Xeon).", "r²SCAN relaxation, 128 runs (172 atoms): 163 to 1,168 s each on 16 vCPUs (AMD EPYC, Intel Xeon).", "HSE06 single point, 4 runs (172 atoms): 788 to 1,011 s each on 16 vCPUs (AMD EPYC)."]}